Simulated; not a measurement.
{"formula": "CaI2", "space_group": "P-3m1", "property": "relaxed structure and ground state", "method": {"name": "B3LYP", "program": "dft", "in_general": "The crystal is relaxed with density functional theory in a plane-wave PAW code, using B3LYP, a hybrid functional that was fitted to molecules, with a fifth of exact exchange, with spin. DFT starts from a learned potential's guess (PET-MAD or PET-OMat) where that lies near the starting structure, and from the starting structure too where the guess goes far. A few collinear magnetic orders are tried wherever a moment survives, and the relaxation keeps the starting symmetry unless such an order lowers it. All this is at 0 K, for perfectly ordered crystals, without zero-point energy, spin–orbit coupling, a Hubbard U or long-range dispersion forces. Here r²SCAN relaxes each crystal first and searches its magnetic orders. B3LYP then relaxes it again on a coarser k-mesh, and its energy is corrected to the usual mesh by the change that r²SCAN shows between the two. In HSE06, where we tested it, that leaves an error of about 2 meV per atom in an insulator, and up to 20 in a metal. Where both functionals give a crystal no moments and a gap of over 0.15 eV, and r²SCAN shows that the coarser mesh displaces its structure, that is corrected in the same way.", "caveats": ["Spin–orbit coupling, which is left out, may narrow this gap. In our tests on 207 iodides, pooled over methods from PBE and r²SCAN to hybrids and G₀W₀, it took 0.2 eV off the gap in the median, and up to 0.5."]}, "caution": "Some of these results are doubtful; see the notes after them.", "values": {"volume_Å3_per_atom": 67.92, "density_g_per_cm3": 2.39, "formation_energy_eV_per_atom": -1.904, "band_gap_eV": 5.51, "least_direct_gap_eV": 5.8, "magnetic_order": "none"}, "structure": {"cell": {"a": 4.627, "c": 10.992}, "sites": [["Ca", "1a", 0, 0, 0], ["I", "2d", "1/3", "2/3", 0.1589]], "relaxed_in": "B3LYP", "starting_structure": "a calculated one from the Materials Project", "before_relaxation": {"space_group": "P-3m1", "cell": {"a": 4.529, "c": 7.21}, "sites": [["Ca", "1a", 0, 0, 0], ["I", "2d", "1/3", "2/3", 0.2443]]}}, "notes_on_the_results": {"notes": ["Relaxed CaI₂: space group P-3m1, 3 atoms in the primitive cell, 67.92 Å³ per atom, 2.39 g/cm³", "Neighbours: Ca has 6 I at 3.19 Å [CaI₆ octahedron]. I has 3 Ca at 3.19 Å.", "The strongest bonds, judged by their lengths, form layers, and the shortest contact between those is I–I at 7.96 Å.", "Formation energy: −1.904 eV per atom, from fcc Ca (space group Fm-3m) and solid I₂ (space group Cmce).", "Magnetism: no moments.", "r²SCAN had relaxed the crystal to 42.72 Å³ per atom.", "Band gap (B3LYP): 5.51 eV, indirect, from Γ to L. The least direct gap is 5.80 eV, at Γ. Spin–orbit coupling, which is left out, may narrow this gap. In our tests on 207 iodides, pooled over methods from PBE and r²SCAN to hybrids and G₀W₀, it took 0.2 eV off the gap in the median, and up to 0.5. On this structure r²SCAN's gap is 4.52 eV, and its least direct gap is 4.89 eV."], "on_the_method": {"caveats": ["Its layers, chains or molecules are all but unbound in this functional, so its volume probably depends on where the relaxation stopped."]}}, "run_times": {"this_calculation": ["r²SCAN single point, 3 runs (3 atoms): from 4 s (36 k-points) to 5 s (243 k-points) on 4 vCPUs, summing to 14 s.", "r²SCAN relaxation, 2 runs (3 atoms): 12 s (320 k-points, 3 steps) and 13 s (100 k-points, 7 steps) on 4 vCPUs (Intel Xeon).", "B3LYP relaxation, 2 runs (3 atoms, 36 k-points): 2.2 min (19 steps) and 4.2 min (11 steps) on 16 vCPUs (AMD EPYC).", "r²SCAN single point with band energies, 3 runs (3 atoms, 75 k-points): from 4 s (bands at 30 k-points) to 5 s (bands at 52 k-points) on 4 vCPUs, summing to 13 s.", "B3LYP single point with band energies (3 atoms, 36 k-points, bands at 2 k-points): 11 s on 16 vCPUs (AMD EPYC).", "Together these used 1.8 vCPU-hours."]}}